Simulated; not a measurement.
{"formula": "Ga2Te2BrCl", "space_group": "Cm", "property": "relaxed structure and formation energy", "method": {"name": "r²SCAN+rVV10", "program": "dft", "known_error": "On crystals of molecules or chains in our tests, it missed measured formation enthalpies by 0.07 eV per atom and volumes by 3% on average. Its competing phases and elements may have used any of our builds. Put on one zero, their energies agreed within 0.13 meV per atom in nine of ten, but about one magnetic run in fifty ended in another state."}, "notes": ["The values with spin–orbit coupling rest on a further run, with no atom moved. All the others leave it out.", "The hull is built from a list of measured and predicted phases of these elements, in the same method. Most of those were relaxed by a learned potential and then loosely by DFT, which in a few left the potential's cell as it was.", "A label such as Ga1 counts that element's sites, in the structure's order.", "Our list of phases has no other structure of this formula, so none was compared.", "The gap in r²SCAN+rVV10 is typically 20 to 30% too narrow, by our tests.", "With spin–orbit coupling a gap in r²SCAN+rVV10 is usually too narrow, so it needn't be nearer the real one than the gap without."], "caution": "Some of these results are doubtful; see the notes after them.", "values": {"formation_energy_eV_per_atom": -0.724, "energy_above_hull_meV_per_atom": 50, "cohesive_energy_eV_per_atom": 3.03, "band_gap_eV": 1.37, "gap_is_direct": false, "least_direct_gap_eV": 1.58, "density_g_per_cm3": 4.46, "volume_Å3_per_atom": 31.65, "magnetic_order": "none", "formation_energy_with_spin_orbit_eV_per_atom": -0.719, "band_gap_with_spin_orbit_eV": 1.15, "least_direct_gap_with_spin_orbit_eV": 1.47, "dimensions_of_bonding": 1, "is_polar": true, "nearest_neighbours_Å": {"Ga–Cl": 2.16, "Ga–Br": 2.3, "Ga–Te": 2.64}, "neighbours": {"Ga1": "1 Br at 2.30 Å and 3 Te (2 at 2.65 and 1 at 2.69 Å) [GaBrTe₃ tetrahedron, angles 100 to 118°]", "Ga2": "1 Cl at 2.16 Å and 3 Te (2 at 2.64 and 1 at 2.69 Å) [GaClTe₃ tetrahedron, angles 100 to 118°]", "Te1": "3 Ga (2 at 2.65 and 1 at 2.69 Å)", "Te2": "3 Ga (2 at 2.64 and 1 at 2.69 Å)", "Br": "1 Ga at 2.30 Å", "Cl": "1 Ga at 2.16 Å"}, "shortest_distances_of_other_pairs_Å": {"Ga–Ga": 3.34}, "lowest_mixture_of_other_formulas": [{"formula": "GaTeBr", "space_group": "Pnnm", "share_of_atoms": 0.5, "formation_energy_eV_per_atom": -0.671, "structure_is_by_analogy": true}, {"formula": "GaTeCl", "space_group": "Pnnm", "share_of_atoms": 0.5, "formation_energy_eV_per_atom": -0.877, "structure_is_from": "the Materials Project"}], "energy_above_that_mixture_meV_per_atom": 50}, "structure": {"cell": {"a": 15, "b": 4.061, "c": 6.244, "beta": 93.28}, "sites": [["Ga", "2a", 0, 0, 0], ["Ga", "2a", 0.3279, 0, 0.0767], ["Te", "2a", 0.4928, 0, 0.2702], ["Te", "2a", 0.835, 0, 0.8069], ["Br", "2a", 0.1099, 0, 0.757], ["Cl", "2a", 0.2244, 0, 0.304]], "relaxed_in": "r²SCAN+rVV10", "before_relaxation": {"source": "a calculated one from the Open Quantum Materials Database", "space_group": "Cm", "cell": {"a": 15.68, "b": 4.127, "c": 7.325, "beta": 96.61}, "sites": [["Ga", "2a", 0, 0, 0], ["Ga", "2a", 0.3464, 0, 0.1324], ["Te", "2a", 0.5175, 0, 0.2362], ["Te", "2a", 0.8286, 0, 0.897], ["Br", "2a", 0.088, 0, 0.7648], ["Cl", "2a", 0.2643, 0, 0.3527]]}}, "notes_on_the_results": {"notes": ["DFT reaches this structure both by itself and after a learned potential has taken the relaxation's first steps. No distortion of lower symmetry was looked for, except any that an order of spins or orbitals brings, so the crystal may be unstable against one.", "The crystal's relaxation moved far from the starting structure.", "Through its 3 Te and 1 Br, Ga1 shares edges with 2 Ga, and corners with 2 Ga (Ga–Te–Ga 100°). Through its 3 Te and 1 Cl, Ga2 shares edges with 2 Ga, and corners with 2 Ga (Ga–Te–Ga 100°).", "The strongest bonds, judged by their lengths, form chains, and the shortest contact between those is Br–Cl at 3.39 Å.", "The formation energy is relative to α-Ga, trigonal Te, solid Br₂ and Cl₂ molecules.", "No moments survive from a start with parallel spins.", "The band gap is indirect, from Γ to the zone-boundary point k = (0, 0, 0.5). The least direct gap lies at the zone-boundary point k = (0, 0, 0.5). Here k is in the reciprocal axes of the conventional cell."]}, "run_times": {"relaxation_and_ground_state": ["The learned potential PET-MAD, first guess at the structure, which DFT may not use (6 atoms): 9 s on 4 vCPUs (AMD EPYC).", "r²SCAN+rVV10 single point, 3 runs (6 atoms): from 10 s (36 k-points) to 39 s (48 k-points, spin-polarised) on 4 vCPUs (Intel Xeon), summing to 75 s.", "r²SCAN+rVV10 relaxation, 3 runs (6 atoms): from 25 s (36 k-points, 6 steps) to 53 s (48 k-points, 10 steps) on 4 vCPUs (Intel Xeon), summing to 2.0 min.", "r²SCAN+rVV10 relaxation (6 atoms, 200 k-points, 6 steps): 19 s on 16 vCPUs (Intel Xeon).", "r²SCAN+rVV10 single point with band energies, 2 runs (6 atoms, 48 k-points): 15 s (bands at 21 k-points) and 33 s (bands at 103 k-points) on 4 vCPUs (Intel Xeon).", "r²SCAN+rVV10+SOC single point with band energies, 2 runs (6 atoms, 36 k-points): 10 s (bands at 10 k-points) and 15 s (with a search for the band edges over many further k-points) on 16 vCPUs (Intel Xeon).", "Together these used 28 vCPU-minutes."]}}